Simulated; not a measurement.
{"formula": "Ti6CuP2", "space_group": "P-62m", "property": "electric field gradients and quadrupole couplings", "method": {"name": "r²SCAN", "program": "dft", "known_error": "In our tests on 74 crystals, 83 quadrupole couplings of various elements lay typically 10% from the measured ones, and within 25% four times in five, though small ones can be far off."}, "notes": ["The gradients are for atoms at rest. Vzz is the tensor's principal value of largest size. A coupling is the size of eQVzz/h, for the isotope's tabulated quadrupole moment Q (Stone, IAEA, INDC(NDS)-0833, 2021). A site's number counts its element's sites in the structure's order."], "caution": "Some of these results are doubtful; see the notes after them.", "values": {"sites": {"Ti1": {"Vzz_1e21_V_per_m2": -3.79, "asymmetry": 0.42, "isotope": "49Ti", "quadrupole_coupling_size_MHz": 22.7, "highest_NQR_line_MHz": 4.77}, "Ti2": {"Vzz_1e21_V_per_m2": 1.9, "asymmetry": 0.26, "isotope": "49Ti", "quadrupole_coupling_size_MHz": 11.3, "highest_NQR_line_MHz": 2.41}, "Cu": {"Vzz_1e21_V_per_m2": 2.85, "asymmetry": 0.0, "Vzz_axis": "along c", "isotope": "63Cu", "quadrupole_coupling_size_MHz": 15.1, "highest_NQR_line_MHz": 7.57}, "P": {"Vzz_1e21_V_per_m2": 1.17, "asymmetry": 0.0}}}, "structure": {"cell": {"a": 6.768, "c": 3.393}, "sites": [["Ti", "3f", 0.4142, 0, 0], ["Ti", "3g", 0.7414, 0, 0.5], ["Cu", "1a", 0, 0, 0], ["P", "2d", "1/3", "2/3", 0.5]], "relaxed_in": "r²SCAN", "starting_structure": "a calculated one from the Alexandria database"}, "ground_state": {"method": "r²SCAN", "program": "dft", "energy_above_hull_meV_per_atom": 66, "magnetic_order": "none"}, "notes_on_the_results": {"notes": ["By Löwdin's projections, Cu's d orbitals hold 9.53 electrons, and dxy + dx²−y² − (dxz + dyz)/2 − dz² is +0.03, with z along the axis of Vzz. These counts move charge from anions to cations, so they compare only between sites with like neighbours, and to about 0.03 electron. A positive imbalance makes Vzz more positive, but uneven p orbitals, which aren't counted, often outweigh it.", "At Ti1, Ti2 and P, a coarser mesh of k-points may change the gradient by up to a quarter, or by 0.04 × 10²¹ V/m² where it is small."]}, "run_times": {"this_property": ["r²SCAN single point with electric field gradients (9 atoms, 3,456 k-points): 19 s on 16 vCPUs (AMD EPYC).", "r²SCAN single point with electric field gradients (9 atoms, 1,900 k-points): 28 s on 4 vCPUs (AMD EPYC).", "r²SCAN single point (9 atoms, 960 k-points): 23 s on 4 vCPUs (AMD EPYC).", "Together these used 8.5 vCPU-minutes."]}}